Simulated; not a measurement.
{"step": "CH3CC* → CH2CC* + H*", "face": "TaSi₂(10-12)", "about": "Part of a network of reactions for the thermal atomic layer deposition of TaSi2 on itself. The slab was cut from the crystal at rev-vdW-DF2's lattice (a = 4.800, c = 6.586 Å), and is 7.6 Å thick, with its lowest 52% of atoms held and Si outermost. In rev-vdW-DF2 it had the lowest surface energy of 24 endings of 6 low-index faces that aren't polar, each in its smallest cell, at chemical potentials midway between those of the film's equilibria with its two neighbouring solids. In rev-vdW-DF2's tests of this slab with Cl, CO and an adatom, a finer k-mesh than the energies' moved an energy of adsorption by up to 0.009 eV (0.6%), a wider cell (where the site was the same) by 0.01 eV (0.7%), and more held layers by 0.06 eV (3.8%), where the percentages are of those energies' mean size.", "method": "Plane-wave PAW DFT in our DFT code. rev-vdW-DF2 made the structures and vibrations, from starts that learned potentials proposed, and r²SCAN+rVV10, optB88-vdW and RPBE are single points on those structures. optB88-vdW is close kin to rev-vdW-DF2, so their agreement shows little, and RPBE has no dispersion, so it binds large fragments too weakly. A star marks what is adsorbed. Each fragment is alone in its cell on a clean face, where a film that grows is crowded and rough. Energies are electronic, with no zero-point energy unless they say so. The slab is Ta27Si60, with its lowest 45 atoms held, in a cell of 1.53 nm² by 22.5 Å, with a dipole correction. Its k-mesh is 2×2 shifted for structures and 3×3 shifted for energies, which are extrapolated from a Gaussian smearing of 0.2 eV. Each energy had a search for lower electronic states. rev-vdW-DF2's also tested for a magnet, and the other methods have spin only where it found one. Wavenumbers are with the slab held still, so by the reduced mass the stretch of a bond to one of its atoms is too low, by up to about half where that atom is much the lighter. Reactants and products are each at their lowest found, and apart, from runs that aren't among those timed here. Atoms count as bonded within 1.22 times the sum of their covalent radii plus 0.1 Å, and hollows of different stacking aren't told apart.", "search": "The learned potential PET-MAD began 18 scans and 40 guesses with the bonds half made, and refined the lowest, which it also tried at 24 other places. Another learned potential climbed from 32 copies of the lowest tops. DFT tried 4 of the lowest paths, and a lower one may exist. Moves between sites and conformers are taken to be faster than the step. One calculator jumped between all these structures, which is the likely cause of any warning on its trajectory's energy.", "known_errors": ["Against 15 barriers of small molecules on Ru, Rh, Ir and NiAl, derived from measurements (three are those of functionals that match molecular beams, one of them RPBE), the mean absolute error was 0.41 eV (46% of the mean size) in rev-vdW-DF2, 0.50 (55%) in r²SCAN+rVV10, 0.35 (39%) in optB88-vdW and 0.16 (18%) in RPBE. On average rev-vdW-DF2 put the 7 from the gas 0.56 eV (77%) too low, the 5 splittings on the surface 0.29 eV (31%) too low and the 3 recombinations 0.28 eV (22%) too high. In rev-vdW-DF2, 29 differences between them of over 0.2 eV (0.87 on average) were 58% off, and 86% had the right sign. So rev-vdW-DF2 missed our pass mark (0.2 eV and 25%, with differences under 50% off and 85% right in sign). RPBE met it. Trends between faces are barely tested. No measured case had a halogen, a precursor or a large ligand, or was on Mo or a silicide.", "A random 162 steps were searched again on PET-MAD alone, about three times as hard and from another seed. In rev-vdW-DF2 its top was over 0.1 eV lower (about 14% of a typical barrier) in 24, and that much higher in 11. Only 10 of the lower ones were converged saddles that lead to the products, and those were at most 0.5 eV lower.", "As a test of the program alone, VASP made r²SCAN+rVV10 single points on the same structures for 1099 steps of smaller fragments without spin. Its barriers differed from our DFT code's by a mean 0.004 eV (0.6% of their mean size), and by at most 0.03."], "outcome": "The top is a saddle that was converged on DFT's forces, with a negative curvature along its mode. DFT relaxations from its two sides gave the structures before and after it. Those could stop at 0.05 eV/Å, so either may be a shelf and no true minimum.", "top_above_the_reactants_eV": {"rev-vdW-DF2": 1.35, "r²SCAN+rVV10": 1.4, "optB88-vdW": 1.42, "RPBE": 1.53, "range": "0.18 eV, 13% of their mean size (0.07 eV without RPBE)"}, "reaction_energy_eV": {"rev-vdW-DF2": 0.46, "r²SCAN+rVV10": 0.44, "optB88-vdW": 0.56, "RPBE": 0.77, "range": "0.33 eV, 59% of their mean size (0.12 eV without RPBE)", "signs": "agree"}, "rates": {"about": "By transition-state theory, at kT/h over the highest in free energy of the top and the two sides, with no tunnelling, diffusion or count of equivalent paths. Where two fragments meet, a constant is per site, and is to be multiplied by both coverages. The adsorbate's atoms vibrate harmonically on a rigid slab, with imaginary modes and those under 50 cm⁻¹ raised to that, which understates the entropy of what is loosely bound.", "°C": [200, 300, 400], "forward": {"rev-vdW-DF2_zero_point_change_to_the_top_eV": -0.18, "rev-vdW-DF2_prefactor_over_the_top_at_300_°C_per_s": "3.7e+12", "log10_rate_constant_per_s": {"rev-vdW-DF2": [0.1, 2.3, 3.9], "r²SCAN+rVV10": [-0.5, 1.8, 3.5], "optB88-vdW": [-0.8, 1.6, 3.3], "RPBE": [-1.9, 0.7, 2.5], "range": [2.0, 1.6, 1.4], "range_without_RPBE": [0.9, 0.7, 0.6]}}, "backward": {"rev-vdW-DF2_zero_point_change_to_the_top_eV": -0.04, "rev-vdW-DF2_prefactor_over_the_top_at_300_°C_per_s": "1.6e+13", "log10_rate_constant_per_s": {"rev-vdW-DF2": [4.2, 5.8, 7.0], "r²SCAN+rVV10": [3.3, 5.1, 6.4], "optB88-vdW": [4.4, 6.0, 7.2], "RPBE": [5.5, 6.9, 7.9], "range": [2.2, 1.8, 1.5], "range_without_RPBE": [1.1, 0.9, 0.8]}}}, "in_rev-vdW-DF2": {"apart": {"CH3CC*": "C to 2 Si and 1 Ta; C to 1 Si and 1 Ta", "CH2CC*": "C to 2 Si and 1 Ta; C to 1 Si and 1 Ta; C to 2 Ta; H to 1 Ta", "H*": "H to 1 Si and 1 Ta"}, "along_the_path": {"before": {"eV_against_the_top_on_the_structures_mesh": -1.35, "parting_C3–H5_Å": 1.1, "bonded": "C to 2 Si and 1 Ta; C to 1 Si and 1 Ta"}, "top": {"eV_against_the_top_on_the_structures_mesh": 0.0, "parting_C3–H5_Å": 1.7, "bonded": "C to 2 Si and 1 Ta; C to 1 Si and 1 Ta; H to 1 Si and 1 Ta"}, "after": {"eV_against_the_top_on_the_structures_mesh": -0.75, "parting_C3–H5_Å": 2.8, "bonded": "C to 2 Si and 1 Ta; C to 1 Si and 1 Ta; C to 2 Ta; H to 1 Si; H to 1 Ta"}}, "at_the_top": {"bonds_to_the_slab_Å": {"C1–Si(s)": [1.9, 1.91], "C1–Ta(s)": [2.29], "C2–Si(s)": [1.87], "C2–Ta(s)": [2.38], "H5–Si(s)": [1.82], "H5–Ta(s)": [1.97]}, "own_bonds_Å": {"C1–C2": 1.44, "C2–C3": 1.47, "C3–H4": 1.1, "C3–H6": 1.1}, "bader_charge_e": -2.73, "bader_charges_e": {"C1": -1.53, "C2": -0.81, "C3": -0.16, "H4": 0.03, "H5": -0.31, "H6": 0.05}, "work_function_eV": {"clean": 4.94, "with_it": 4.68}, "d_band_centre_of_the_bonded_atoms_when_clean_eV": 0.59, "largest_move_of_a_slab_atom_Å": 0.5, "wavenumbers_cm-1": "845i 224 232 333 443 488 515 599 668 839 967 998 1092 1252 1342 1397 2952 3038", "structure_Å": "C1 0.00 0.00 0.33; C2 1.27 -0.64 0.53; C3 2.51 -0.09 1.11; H4 2.46 0.93 1.52; H5 3.93 0.45 0.35; H6 3.06 -0.77 1.77; Ta(s) 1.09 0.29 -1.66; Si(s) -1.41 -0.87 -0.61; Si(s) -0.38 1.85 0.14; Si(s) 1.72 -2.21 -0.38; Ta(s) 4.10 -0.86 -1.11; Si(s) 5.03 1.64 -0.46"}}, "run_times": ["a search for a fragment's poses with the learned potential PET-MAD (93 atoms): 933 s on 16 vCPUs (Intel Xeon).", "a search for a step's saddles with the learned potential PET-MAD (93 atoms): 1,531 s on 16 vCPUs (Intel Xeon).", "rev-vdW-DF2 search for a saddle and its ends in our DFT code, with the learned potential PET-MAD choosing the steps, 2 runs (93 atoms): 725 to 946 s each on 16 vCPUs (AMD EPYC).", "rev-vdW-DF2 relaxation of a slab in our DFT code (87 atoms): 36 s on 16 vCPUs (AMD EPYC).", "rev-vdW-DF2 single point on a slab in our DFT code, with a search for lower electronic states, 3 runs (87 to 93 atoms): 24 to 296 s each on 16 vCPUs (AMD EPYC).", "r²SCAN+rVV10 single point on a slab in our DFT code, with a search for lower electronic states, 2 runs (87 to 93 atoms): 109 to 163 s each on 16 vCPUs (AMD EPYC).", "optB88-vdW single point on a slab in our DFT code, with a search for lower electronic states, 2 runs (87 to 93 atoms): 45 to 224 s each on 16 vCPUs (AMD EPYC, Intel Xeon).", "RPBE single point on a slab in our DFT code, with a search for lower electronic states, 2 runs (87 to 93 atoms): 39 to 155 s each on 16 vCPUs (AMD EPYC, Intel Xeon).", "searches for saddles and their ends with a learned potential, and not DFT (93 atoms): 18 s on one shared H100.", "rev-vdW-DF2 force constants of an adsorbate by finite differences in our DFT code (93 atoms): 959 s on 16 vCPUs (AMD EPYC)."]}